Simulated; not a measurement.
{"formula": "CaB2S4", "space_group": "Cc", "property": "band gap under pressure", "method": {"name": "r²SCAN, from cells of slightly less and more volume with the shape and atoms relaxed, at 0 K", "program": "dft", "known_error": "In our tests of r²SCAN on nine mostly stiff crystals without moments, the gap's dE/d ln V was on average 1.0 eV from the measured one and its dE/dP 7 meV per GPa, though a soft crystal's error per GPa can be many times that."}, "notes": ["The remaining notes are on the crystal's structure and ground state.", "The gap in r²SCAN is typically 20 to 30% too narrow, by our tests."], "structure": {"cell": {"a": 6.468, "b": 14.626, "c": 6.046, "beta": 111.16}, "sites": [["Ca", "4a", 0, 0.1563, 0], ["B", "4a", 0.0772, 0.4814, 0.8699], ["B", "4a", 0.3003, 0.1408, 0.5397], ["S", "4a", 0.0972, 0.229, 0.4672], ["S", "4a", 0.2668, 0.495, 0.6932], ["S", "4a", 0.3167, 0.0603, 0.7705], ["S", "4a", 0.4604, 0.1408, 0.3475]], "relaxed_in": "r²SCAN", "starting_structure": "a calculated one from the Open Quantum Materials Database"}, "values": {"gap_slope_with_pressure_meV_per_GPa": -50.8, "gap_slope_with_log_volume_eV": 1.84, "least_direct_gap_slope_with_log_volume_eV": 1.58, "hydrostatic_bulk_modulus_GPa": 36.2}, "ground_state": {"method": "r²SCAN", "program": "dft", "energy_above_hull_meV_per_atom": 50, "band_gap_eV": 2.9, "magnetic_order": "none"}, "notes_on_the_results": {"notes": ["With 2% less and more volume (steps of 0.02 in ln V), and the shape and atoms relaxed, the pressure changes by +0.78 and −0.67 GPa, which is a bulk modulus of 36.2 GPa. Each 1% of volume changes a by 0.39%, b by 0.40% and c by 0.19%, and the angles too.", "The r²SCAN gap changes by −35 meV when squeezed and by +39 meV when stretched, so dE/d ln V is 1.84 eV and dE/dP is −50.8 meV per GPa.", "The least direct gap changes by −32 meV when squeezed and by +32 meV when stretched, so its dE/d ln V is 1.58 eV and its dE/dP is −43.6 meV per GPa.", "The remaining notes are on the crystal's structure and ground state.", "Another structure of this formula, one built by analogy with a form of CaGa₂S₄, in space group Cccm, lies 50 meV per atom below the crystal."]}, "run_times": {"this_property": ["r²SCAN relaxation in a fixed cell, 9 runs (14 atoms, 144 k-points): from 16 s (3 steps) to 42 s (6 steps) on 16 vCPUs (Intel Xeon), summing to 4.0 min.", "r²SCAN single point with band energies, 3 runs (14 atoms, 40 k-points, bands at 43 k-points): 27 to 28 s each on 4 vCPUs (Intel Xeon), summing to 83 s.", "Together these used 70 vCPU-minutes."]}}